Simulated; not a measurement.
{"formula": "CsYZnCl6", "space_group": "P312", "property": "orbital make-up of the electronic states", "method": {"name": "r²SCAN+rVV10, with Löwdin's projections of the states", "program": "our DFT code", "known_error": "In our tests on 61 crystals, our DFT code and VASP agreed within 0.05 eV on a centre and 1 point on a share nine times in ten, but another choice of orbitals often changes a share by 10 to 60% of itself, and typically moves a centre by 0.1 eV, or by 0.3 for an early metal's d and 0.7 for a metal's p."}, "notes": ["Our DFT code projects the states on free atoms' orbitals, made orthogonal by Löwdin's method, and our own script averages over energy, so counts and shares are approximate.", "A shell's centre is the mean energy of the middle 80% of its filled states, over all its element's atoms, and its marks are the means around their 10% and 90% points. Its count includes its share of the bonds, so a formally empty shell has one too.", "In our tests against measurement (in arXiv:1505.05245 and arXiv:2007.11150), r²SCAN put the d states of Zn and Cd 1.6 to 3.2 eV too high.", "Energies are from the valence-band top, and states are counted down to −17 eV. A shell may have gaps between its marks, so its centre is a mean and needn't be a level. Weight in a distant band can pull a mark far out, and the centre too.", "The shares of the highest filled and the lowest empty state are means over any states that are degenerate with them. Those within 0.3 eV can differ, since a flatter band nearby can outweigh that state.", "The empty d shell of Cs isn't projected on, so the other atoms' shares take in part of that weight.", "The d shell of Y is wide enough to take in part of the neighbours' states, so its weight in the filled states can be too high.", "These states are calculated without spin–orbit coupling, which would split Cs 5p.", "The remaining notes are on the crystal's structure and ground state.", "The gap of a halide in r²SCAN+rVV10 is typically 25 to 35% too narrow, by our tests."], "caution": "Some of these results are doubtful; see the notes after them.", "structure": {"cell": {"a": 6.613, "c": 7.718}, "sites": [["Cs", "1a", 0, 0, 0], ["Y", "1d", "1/3", "2/3", 0.5], ["Zn", "1f", "2/3", "1/3", 0.5], ["Cl", "6l", 0.3792, 0.0192, 0.311]], "relaxed_in": "r²SCAN+rVV10", "starting_structure": "a calculated one from the Alexandria database"}, "values": {"filled_shells": {"Cs 5p": {"electrons_per_atom": 6.0, "centre_eV": -5.72, "lower_mark_eV": -5.8, "upper_mark_eV": -5.4}, "Y 4d": {"electrons_per_atom": 1.6, "centre_eV": null, "lower_mark_eV": null, "upper_mark_eV": -0.7}, "Zn 3d": {"electrons_per_atom": 10.0, "centre_eV": -4.55, "lower_mark_eV": -4.7, "upper_mark_eV": -3.8}, "Cl 3p": {"electrons_per_atom": 5.6, "centre_eV": -1.1, "lower_mark_eV": -2.6, "upper_mark_eV": -0.2}}, "shares_within_0.3_eV_of_the_valence_band_top_percent": {"Cl 3p": 94, "Zn 3d": 4, "the rest": 1}, "shares_within_0.3_eV_of_the_conduction_band_bottom_percent": {"Y 4d": 47, "Cl 3p": 9, "the rest": 45}, "shares_of_the_highest_filled_state_percent": {"Cl 3p": 93, "Zn 3d": 6, "the rest": 1}, "shares_of_the_lowest_empty_state_percent": {"Y 4d": 36, "Cl 3p": 7, "the rest": 57}}, "ground_state": {"method": "r²SCAN+rVV10", "program": "our DFT code", "energy_above_hull_meV_per_atom": 60, "magnetic_order": "none"}, "notes_on_the_results": {"notes": ["Part of Y 4d lies far down, among the s bands, which pull its lower mark down to −13.4 eV, and can pull its centre too, which comes out at −3.32 eV, so neither is given as a value.", "The highest energy at which Cs 5p holds most of the states is −5.66 eV, and the next band begins 0.95 eV above that.", "The rest of the states lies in shells that aren't named, such as most elements' outer s, or in no orbital, as between the atoms. At the conduction-band bottom it is so large that the named shells are a poor description. Most metals' empty p shells aren't projected on, so their neighbours' counts and shares take in part of that weight."]}, "run_times": {"this_property": ["Our DFT code, r²SCAN+rVV10 single point with density of states (9 atoms, 100 k-points, 700-point k-mesh for the density of states): 37 s on 16 vCPUs (Intel Xeon)."]}}